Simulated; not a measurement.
{"formula": "ZrTiO4", "space_group": "P1", "property": "refractive index and optical absorption", "method": {"name": "r²SCAN by independent particles, moved to HSE06's gap, without excitons, local fields, phonons or spin–orbit coupling", "program": "dft", "known_error": "In our tests on 54 crystals with direct gaps over 1.2 eV, it missed the refractive index measured below the gap by 3% on average, while Abbe numbers were about a quarter too high, and absorption near the edge was often only half the measured."}, "notes": ["The onsets share the error of HSE06's gap. In our tests on 35 oxides of early transition metals to which it gave over 4 eV, HSE06's gap was always wider than the measured one, mostly an edge of absorption, by 1.0 eV on average.", "Coordinates of k are in the reciprocal axes of the conventional cell.", "The remaining notes are on the crystal's structure and ground state.", "In a wide-gap oxide of Ti, V, Nb, Ta, Mo or W, the gap in r²SCAN is typically 0 to 15% below the measured edge of absorption, by our tests."], "caution": "The crystal's structure or ground state is in some doubt; see the notes after the results.", "values": {"refractive_index_at_long_wavelengths": 2.24, "electronic_permittivity": 5.0, "refractive_index_at_589_nm": 2.3, "refractive_index_at_589_nm_by_polarisation": {"nearly perpendicular to the ac plane": 2.22, "at 28° from c": 2.32, "at 30° from a": 2.36}, "birefringence_at_long_wavelengths": 0.121, "birefringence_at_589_nm": 0.134, "abbe_number": 27, "onset_of_direct_absorption_at_1_per_μm_eV": 4.58, "onset_above_band_gap_eV": 0.17, "onset_of_direct_absorption_at_10_per_μm_eV": 4.88, "direct_absorption_at_589_nm_per_μm": 0, "efficiency_of_an_ideal_solar_cell_0.5_μm_thick_by_direct_absorption_percent": 0.0}, "measured": ["Measured on ZrTiO4 (Pbcn): refractive index 2.2 (film, at 500 nm)."], "structure": {"cell": {"a": 4.911, "b": 5.388, "c": 10.003, "alpha": 94.71, "beta": 92.35, "gamma": 91.24}, "sites": [["Zr", "1a", 0, 0, 0], ["Zr", "1a", 0.0196, 0.0174, 0.5008], ["Zr", "1a", 0.4355, 0.5022, 0.0041], ["Zr", "1a", 0.9476, 0.577, 0.7198], ["Ti", "1a", -0.0239, 0.5894, 0.2366], ["Ti", "1a", 0.4733, 0.4774, 0.4781], ["Ti", "1a", 0.4938, 0.1166, 0.7422], ["Ti", "1a", 0.521, 0.0763, 0.2339], ["O", "1a", 0.177, 0.6934, 0.8918], ["O", "1a", 0.2146, 0.665, 0.3951], ["O", "1a", 0.2295, 0.8801, 0.6532], ["O", "1a", 0.177, 0.332, 0.1395], ["O", "1a", 0.2722, 0.8297, 0.145], ["O", "1a", 0.2344, 0.1976, 0.8783], ["O", "1a", 0.237, 0.3633, 0.6153], ["O", "1a", 0.3112, 0.1639, 0.3842], ["O", "1a", 0.6568, 0.1757, 0.0735], ["O", "1a", 0.6657, 0.4201, 0.8334], ["O", "1a", 0.7238, 0.2316, 0.594], ["O", "1a", 0.7102, 0.4109, 0.3192], ["O", "1a", 0.7397, 0.9183, 0.8191], ["O", "1a", 0.7392, 0.7098, 0.5561], ["O", "1a", 0.7993, 0.9163, 0.3145], ["O", "1a", 0.7855, 0.6845, 0.081]], "relaxed_in": "r²SCAN", "starting_structure": "a calculated one from the Materials Project"}, "ground_state": {"method": "r²SCAN", "program": "dft", "energy_above_hull_meV_per_atom": 21, "magnetic_order": "none"}, "notes_on_the_results": {"notes": ["Every transition is moved up by 1.22 eV, which makes the least direct gap 4.41 eV, as in HSE06. That is also its band gap, to within 0.02 eV.", "The transition across r²SCAN's least direct gap, at the zone-boundary point k = (0, 0, 0.5), is weak: its Kane energy 2|p|²/m is 0.01 eV, as a mean over polarisations. The first transition at that point whose mean Kane energy is 1 eV or more lies 1.34 eV higher.", "Some polarisation reaches 1 per μm at 4.51 eV, and at 4.70 eV all of them do, a spread of 0.18 eV. The first polarisation lies at 13° from c and the last at 17° from b, 87° apart.", "Up to 11 eV, the mean ε₂, smoothed, has peaks of 6.3 at 6.0 eV and 6.5 at 8.5 eV.", "The remaining notes are on the crystal's structure and ground state.", "The crystal's relaxation moved far from the starting structure.", "Another structure of this formula, one from Alexandria in space group P2/c, lies 17 meV per atom below the crystal."]}, "run_times": {"this_property": ["HSE06 single point with band energies (24 atoms, 24 k-points, bands at 5 k-points): 50 s on 16 vCPUs (AMD EPYC).", "r²SCAN single point with independent-particle optics, 2 runs (24 atoms, 64 k-points): 26 s (1 k-point for the optics, 76 empty bands) and 7.7 min (102 empty bands) on 16 vCPUs (AMD EPYC).", "Together these used 2.4 vCPU-hours."]}}